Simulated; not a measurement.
{"formula": "SrB4S7", "space_group": "Pmn2_1", "property": "Pockels effect", "method": {"name": "r²SCAN perturbation theory for χ⁽²⁾, the Raman tensors, the Born charges and the vibrations at Γ, in a clamped cell at 0 K and at low optical frequency", "program": "The DFT code, with our own scripts for combining those by Veithen, Gonze and Ghosez's formula", "known_error": "In our tests on ten bulk crystals with gaps over 1.5 eV in r²SCAN, a main entry was typically 16% from the measured one and 0.6 to 1.3 times it, but three or four times off against films of AlN and GaN, and other entries were rougher."}, "notes": ["r is in Voigt's notation, with x, y and z along a, b and c. Symmetry gives the entries that aren't listed, and all change sign in the inverted crystal.", "Each largest value is over all polarisations of the light and directions of the field. The field's sense, which isn't given, is the one that makes r positive, and its parts' signs follow that.", "A field E changes the refractive index n by −n³rE/2.", "The remaining notes are on the crystal's structure and ground state.", "The gap in r²SCAN is typically 20 to 30% too narrow, by our tests."], "values": {"largest_r_pm_per_V": 1.88, "largest_n3r_pm_per_V": 27.7, "largest_n3r_over_the_permittivity_along_the_field_pm_per_V": 2.47, "of_the_largest_r": {"light_polarised": "along c", "field": "along c", "electrons_part_pm_per_V": 1.89, "ions_part_pm_per_V": -0.01, "clamped_permittivity_along_the_field": 11.2, "vibrations_that_give_most": [{"frequency_cm-1": 65, "part_pm_per_V": 0.51, "kinetic_energy": "83% on Sr and 16% on S"}, {"frequency_cm-1": 661, "part_pm_per_V": -0.32, "kinetic_energy": "83% on B and 17% on S"}, {"frequency_cm-1": 554, "part_pm_per_V": -0.22, "kinetic_energy": "78% on B and 22% on S"}]}, "r_pm_per_V": {"r33": 1.88, "r51": -1.01, "r23": -0.65, "r42": -0.37, "r13": -0.34}, "electrons_parts_pm_per_V": {"r33": 1.89, "r51": -0.8, "r23": -0.51, "r42": -0.5, "r13": -0.82}, "ions_parts_pm_per_V": {"r33": -0.01, "r51": -0.21, "r23": -0.14, "r42": 0.13, "r13": 0.48}, "refractive_indices_for_light_polarised": {"along a": 2.432, "along b": 2.417, "along c": 2.453}}, "structure": {"cell": {"a": 13.227, "b": 5.511, "c": 5.321}, "sites": [["Sr", "2a", 0, 0.1918, 0], ["B", "4b", 0.1232, 0.6716, 0.4073], ["B", "4b", 0.248, 0.1755, 0.4263], ["S", "2a", 0, 0.8172, 0.5263], ["S", "4b", 0.1252, 0.337, 0.5013], ["S", "4b", 0.1259, 0.7137, 0.0487], ["S", "4b", 0.2392, 0.8418, 0.549]], "relaxed_in": "r²SCAN", "starting_structure": "a calculated one from the Alexandria database"}, "ground_state": {"method": "r²SCAN", "program": "dft", "energy_above_hull_meV_per_atom": 15, "magnetic_order": "none"}, "notes_on_the_results": {"notes": ["The electrons' response keeps r²SCAN's own gap, which is about 3.2 eV on its k-mesh, though a mesh can miss the band edges. The cell is clamped, as above its acoustic resonances, so the part that a piezoelectric strain adds is left out.", "The product n³r is largest for about the same light and field as r.", "The ratio of n³r to the clamped permittivity along the field is largest for about the same light and field as r."]}, "run_times": {"this_property": ["r²SCAN DFPT Raman tensors and χ⁽²⁾ with their ground state (24 atoms, 18 k-points, 40-point k-mesh for the density and further k-points of its own for the field's response): 4.8 min on 16 vCPUs (AMD EPYC).", "r²SCAN DFPT Γ-point phonons, permittivity and Born charges with their ground state (24 atoms, 24 k-points, further k-points of its own for the field's response): 71 s on 16 vCPUs (AMD EPYC).", "Together these used 95 vCPU-minutes."]}}